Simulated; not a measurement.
{"material": "amorphous Al₆₄Hf₃₆ oxide", "family": "amorphous high-κ oxides", "design": {"base": "Al", "second": "Hf", "second_percent": 36, "third": null, "third_percent": 0, "fourth": null, "fourth_percent": 0, "nitrogen": 0}, "nominal_atomic_percent": {"Al": 23.88, "Hf": 13.43, "O": 62.69}, "method": "One cell of this glass, which learned potentials quenched from the melt and DFT then relaxed. One cell's values scatter about the glass's. Springs kept the hot anions from pairing. So fast a quench leaves more disorder than a real glass has, and the composition may really crystallise or unmix. VASP then calculated the cells in r²SCAN+rVV10 at one k-point, without spin. A learned potential proposes how the ions follow a strain or a field, and directions in which it slides are pinned. That can leave one cell's modulus a fifth too high. The moduli are Voigt's averages, an upper bound. Neighbours are counted within 1.32 times the cation's usual distance to its three nearest anions, and their means are over the cations. The mean bond length averages each kind of bond's median. The formation energy is from the elements' crystals and molecules, with no correction. The electrons' responses are plain r²SCAN's. The spectrum is of independent electrons on a finer mesh, with the empty bands raised by HSE06's shift. Tauc's line is fitted where α is 30,000 to 200,000 per cm, and no gap is given where it ends well below the cells' lowest transitions. The index is at 633 nm, from ε∞ in a finite field, with that spectrum's dispersion.", "check_against_measurements": {"summary": "Against measurements on dense films and bulk glasses of oxides and oxynitrides, this method's mean error, and its root-mean-square error in a change, were: density 1% low and 5% (45 cases); Young's modulus 18% low and 21% (29 cases); index 1% high and 3% (34 cases); dielectric constant κ 3% low and 37% (76 cases); Tauc gap 13% low and 23% (31 cases, and 1 with no value). Over amorphous materials of all sorts, they were 1% high and 2% for 50 bond lengths, and 1% high and 13% for 53 coordination numbers. No formation energy or thermal conductivity was compared.", "properties": {"density": {"bar": "met", "least_change_taken_as_resolved": "12%"}, "Young's modulus": {"bar": "missed, with an error in a change of 21% (23% among films), against a bar of 11% and 64% for predicting no change", "least_change_taken_as_resolved": "26%"}, "refractive index": {"bar": "missed, with an error in a change of 4.1% among films, against a bar of 3.5% and 19% for predicting no change", "least_change_taken_as_resolved": "7%"}, "dielectric constant κ": {"bar": "missed, with an error in a change of 37% (45% among films), against a bar of 15% and 90% for predicting no change", "least_change_taken_as_resolved": "57%"}, "Tauc gap": {"bar": "missed, with an error in a change of 23%, against a bar of 9% and 39% for predicting no change", "least_change_taken_as_resolved": "26%"}, "mean bond length": {"bar": "missed, with an error in a change of 2.7% among films, against a bar of 2% and 22% for predicting no change", "least_change_taken_as_resolved": "4%"}, "mean coordination number": {"bar": "missed, with an error in a change of 13% (15% among films), against a bar of 10% and 69% for predicting no change", "least_change_taken_as_resolved": "17%"}}}, "atoms_in_the_cell": {"Al": 24, "Hf": 14, "O": 64}, "density_g_per_cm3": 5.95, "youngs_modulus_gpa": 153.316, "mean_coordination": 5.184, "mean_bond_length_angstrom": 1.939, "formation_energy_ev_per_atom": -3.433, "static_dielectric_constant": 11.288, "refractive_index": 1.851, "tauc_gap_ev": 6.019, "bulk_modulus_gpa": 113.231, "shear_modulus_gpa": 60.155, "electronic_dielectric_constant": 3.355, "hse06_gap_between_levels_at_gamma_ev": 5.6, "failures": [], "structure_from_the_learned_potential": {"cubic_cell_side_angstrom": 10.54, "positions_angstrom": {"Al": [[0.296, 7.5, 3.443], [5.418, 9.855, 1.563], [7.527, 7.767, 0.2], [3.696, 1.056, 9.986], [8.787, 2.848, 3.135], [4.431, 8.276, 4.25], [6.928, 4.485, 6.524], [9.251, 3.135, 8.035], [10.529, 8.089, 7.486], [5.683, 5.563, 3.657], [3.851, 1.397, 6.832], [6.28, 5.554, 9.705], [3.29, 7.62, 7.068], [7.852, 6.806, 7.635], [0.488, 1.555, 0.582], [3.185, 2.5, 4.097], [9.948, 5.905, 9.808], [5.964, 2.684, 8.903], [9.647, 8.772, 1.11], [1.656, 8.044, 9.982], [0.719, 1.647, 3.418], [2.678, 3.618, 10.336], [8.168, 5.183, 1.858], [4.301, 4.33, 6.481]], "Hf": [[4.932, 8.408, 9.444], [0.699, 0.361, 8.333], [4.003, 6.226, 1.329], [7.821, 0.531, 9.496], [6.148, 0.876, 4.141], [5.671, 2.791, 1.413], [6.478, 9.549, 6.776], [0.729, 4.442, 1.925], [8.03, 7.719, 4.562], [9.11, 1.04, 5.658], [2.419, 9.584, 1.942], [1.52, 5.282, 7.843], [9.701, 4.798, 5.254], [1.627, 9.932, 5.309]], "O": [[2.636, 4.922, 0.99], [7.174, 6.001, 0.631], [1.467, 7.28, 7.013], [7.508, 3.474, 2.022], [10.223, 4.422, 8.69], [1.557, 8.761, 3.56], [3.015, 8.366, 8.79], [9.412, 4.606, 3.218], [5.047, 8.137, 7.395], [10.023, 2.655, 4.57], [7.927, 5.918, 5.872], [1.068, 6.224, 2.627], [4.332, 9.549, 2.981], [1.794, 3.193, 3.261], [6.185, 9.924, 8.818], [1.078, 3.164, 0.308], [5.635, 3.449, 7.291], [7.082, 5.282, 8.136], [0.019, 9.67, 6.584], [1.445, 0.756, 1.884], [1.949, 0.892, 9.781], [4.721, 6.385, 9.983], [8.225, 9.562, 0.381], [10.023, 2.152, 2.077], [9.888, 0.943, 9.886], [6.232, 1.487, 10.368], [5.944, 8.355, 0.878], [6.921, 7.469, 9.112], [5.143, 4.683, 2.208], [5.724, 3.93, 10.141], [8.016, 0.325, 7.412], [0.829, 4.606, 6.135], [0.449, 8.993, 8.942], [6.352, 0.634, 2.181], [9.63, 4.952, 0.785], [6.051, 8.282, 4.868], [4.382, 6.778, 3.339], [10.482, 0.266, 4.368], [2.383, 0.926, 4.28], [4.777, 2.278, 3.384], [7.81, 2.537, 8.845], [2.994, 7.904, 0.829], [7.662, 10.163, 4.917], [9.272, 7.346, 0.179], [5.15, 0.496, 5.929], [10.218, 1.797, 7.308], [2.739, 3.931, 8.642], [1.141, 6.375, 9.657], [8.021, 8.25, 6.619], [9.984, 6.929, 4.884], [7.649, 2.099, 4.356], [0.815, 8.941, 0.87], [2.349, 0.436, 6.987], [4.116, 10.165, 0.376], [9.333, 8.306, 2.826], [9.53, 6.784, 8.138], [3.779, 2.434, 0.53], [7.306, 6.224, 3.275], [3.485, 2.88, 5.824], [5.573, 4.834, 5.258], [8.477, 3.564, 6.454], [4.456, 1.567, 8.481], [3.473, 5.798, 6.947], [3.251, 8.596, 5.521]]}}, "structure_relaxed_by_dft": {"cubic_cell_side_angstrom": 10.519, "positions_angstrom": {"Al": [[0.313, 7.469, 3.441], [5.424, 9.84, 1.559], [7.511, 7.746, 0.199], [3.69, 1.052, 9.975], [8.77, 2.842, 3.13], [4.43, 8.266, 4.251], [6.903, 4.473, 6.509], [9.232, 3.124, 8.018], [10.461, 8.08, 7.438], [5.661, 5.553, 3.654], [3.848, 1.384, 6.823], [6.261, 5.54, 9.686], [3.274, 7.621, 7.053], [7.834, 6.784, 7.619], [0.499, 1.544, 0.566], [3.178, 2.498, 4.096], [9.928, 5.892, 9.79], [5.951, 2.673, 8.889], [9.627, 8.763, 1.108], [1.642, 8.038, 9.955], [0.724, 1.644, 3.408], [2.678, 3.616, 10.29], [8.149, 5.175, 1.857], [4.271, 4.318, 6.499]], "Hf": [[4.909, 8.386, 9.438], [0.695, 0.354, 8.312], [3.984, 6.217, 1.334], [7.794, 0.527, 9.475], [6.137, 0.864, 4.133], [5.659, 2.778, 1.418], [6.464, 9.52, 6.768], [0.734, 4.418, 1.9], [8.022, 7.712, 4.55], [9.099, 1.03, 5.647], [2.427, 9.572, 1.944], [1.509, 5.299, 7.82], [9.676, 4.781, 5.244], [1.622, 9.91, 5.3]], "O": [[2.626, 4.907, 0.972], [7.156, 5.986, 0.63], [1.446, 7.288, 6.983], [7.491, 3.467, 2.021], [10.207, 4.411, 8.669], [1.565, 8.734, 3.557], [2.996, 8.36, 8.764], [9.386, 4.603, 3.214], [5.034, 8.113, 7.387], [10.009, 2.651, 4.561], [7.902, 5.908, 5.861], [1.092, 6.209, 2.609], [4.35, 9.545, 2.993], [1.792, 3.191, 3.253], [6.176, 9.893, 8.81], [1.078, 3.156, 0.279], [5.62, 3.435, 7.281], [7.066, 5.261, 8.122], [10.516, 9.671, 6.555], [1.449, 0.761, 1.877], [1.945, 0.88, 9.767], [4.701, 6.366, 9.962], [8.197, 9.541, 0.387], [10.015, 2.164, 2.064], [9.866, 0.931, 9.864], [6.212, 1.475, 10.353], [5.927, 8.327, 0.885], [6.905, 7.448, 9.088], [5.118, 4.672, 2.207], [5.709, 3.919, 10.125], [7.989, 0.33, 7.388], [0.834, 4.602, 6.113], [0.427, 8.965, 8.907], [6.358, 0.641, 2.176], [9.609, 4.942, 0.78], [6.046, 8.249, 4.885], [4.369, 6.773, 3.34], [10.468, 0.27, 4.343], [2.39, 0.917, 4.264], [4.771, 2.266, 3.38], [7.794, 2.523, 8.826], [2.989, 7.903, 0.814], [7.652, 10.123, 4.893], [9.255, 7.336, 0.177], [5.148, 0.488, 5.926], [10.202, 1.795, 7.287], [2.754, 3.938, 8.594], [1.142, 6.362, 9.64], [8.044, 8.24, 6.62], [9.971, 6.913, 4.884], [7.636, 2.091, 4.347], [0.816, 8.943, 0.861], [2.347, 0.428, 6.976], [4.11, 10.147, 0.391], [9.322, 8.28, 2.823], [9.514, 6.751, 8.124], [3.766, 2.434, 0.533], [7.284, 6.214, 3.268], [3.472, 2.865, 5.826], [5.546, 4.823, 5.257], [8.452, 3.547, 6.439], [4.447, 1.557, 8.471], [3.46, 5.808, 6.928], [3.254, 8.595, 5.513]]}}, "run_times": ["melt and quench on the learned potential PET-MAD-S 1.6, 6 runs (99 to 102 atoms): 6,459 to 9,044 s each on 4 vCPUs (AMD EPYC).", "r²SCAN+rVV10 relaxation in VASP, 6 runs (99 to 102 atoms): 198 to 369 s each on 16 vCPUs (AMD EPYC, Intel Xeon).", "r²SCAN response to a field in VASP, 4 runs (99 to 102 atoms): 593 to 1,551 s each on 16 vCPUs (AMD EPYC, Intel Xeon).", "r²SCAN+rVV10 force constants in VASP, 4 runs (99 to 102 atoms): 431 to 593 s each on 16 vCPUs (AMD EPYC, Intel Xeon).", "r²SCAN+rVV10 elastic constants in VASP, 6 runs (99 to 102 atoms): 603 to 1,334 s each on 16 vCPUs (AMD EPYC, Intel Xeon).", "HSE06 levels in VASP, 4 runs (99 to 102 atoms): 114 to 205 s each on 16 vCPUs (AMD EPYC).", "r²SCAN optical spectrum in VASP, 4 runs (99 to 102 atoms): 380 to 662 s each on 16 vCPUs (AMD EPYC, Intel Xeon)."]}